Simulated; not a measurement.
{"formula": "La3WO6Cl3", "space_group": "P6_3/m", "property": "spin–orbit splittings at the band edges", "method": {"name": "r²SCAN with spin–orbit coupling", "program": "dft", "known_error": "In our tests on 11 semiconductors with no atom heavier than tellurium, r²SCAN's split-off energies were typically 5% under the measured ones (in Carrier and Wei, arXiv:cond-mat/0403409), while its gaps are usually too narrow, and its spin splittings have had only one test against measurement (Sakano et al., arXiv:1205.3005)."}, "notes": ["The bands, and so the gap, were made self-consistent with spin–orbit coupling, with no atom moved.", "The crystal has an inversion, which with time reversal keeps every level twofold, so no band's spins are split.", "The remaining notes are on the crystal's structure and ground state.", "In a wide-gap oxide of Ti, V, Nb, Ta, Mo or W, the gap in r²SCAN is typically 0 to 15% below the measured edge of absorption, by our tests."], "values": {"r²SCAN_gap_without_the_coupling_eV": 3.6, "r²SCAN_gap_with_the_coupling_eV": 3.59, "valence_top_at": "Γ", "conduction_bottom_at": "Γ", "valence_spin_splitting_meV": 0, "valence_spin_splitting_coefficient_α_eV_Å": 0, "conduction_spin_splitting_meV": 0, "conduction_spin_splitting_coefficient_α_eV_Å": 0}, "measured": ["Measured: optical gap 3.84 eV (powder, diffuse reflectance)."], "structure": {"cell": {"a": 9.446, "c": 5.447}, "sites": [["La", "6h", 0.4054, 0.0899, 0.25], ["W", "2c", "1/3", "2/3", 0.25], ["O", "12i", 0.1635, 0.5273, 0.0229], ["Cl", "6h", 0.0476, 0.8062, 0.25]], "relaxed_in": "r²SCAN", "starting_structure": "a measured one from the Crystallography Open Database"}, "ground_state": {"method": "r²SCAN", "program": "dft", "energy_above_hull_meV_per_atom": 0, "magnetic_order": "none"}, "notes_on_the_results": {"notes": ["Without the coupling, neither edge is a threefold level that lies clear of the other bands, so no split-off energy is given."]}, "run_times": {"this_property": ["r²SCAN+SOC single point with band energies (26 atoms, 45 k-points, with a search for the band edges over many further k-points): 31 s on 16 vCPUs (AMD EPYC)."]}}